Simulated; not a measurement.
{"formula": "Ca3NCl3", "space_group": "P2_1/m", "property": "effective masses", "method": {"name": "r²SCAN without spin–orbit coupling or phonons, as the bare bands' conductivity masses, averaged over each edge's carriers at 300 K", "program": "The DFT code and BoltzTraP2 26.3.1", "known_error": "We have no test on bands as narrow as its holes', whose masses depend strongly on the functional, and whose real carriers often hop as small polarons, while in our tests the electrons' masses of 12 semiconductors were 8% off HSE06's."}, "notes": ["A carrier's mass is the harmonic mean over directions.", "The distance to the next band is the least at one k-point, among the states within 0.1 eV of the edge.", "Values are capped at 50 mₑ. A heavier mass is only rough, and the interpolation's noise can make it far too light.", "The remaining notes are on the crystal's structure and ground state.", "The gap in r²SCAN is typically 20 to 30% too narrow, by our tests."], "values": {"electron_mass_mₑ": 0.74, "electron_masses_by_direction_mₑ": {"along b": 0.51, "along a": 0.55, "normal to the ab plane": 3.4}, "electron_density_of_states_mass_mₑ": 1.1, "effective_density_of_conduction_states_at_300_K_per_cm3": 3.1e+19, "conduction_bottom_at": "Γ", "distance_to_the_next_conduction_band_eV": 0.0, "hole_mass_mₑ": 17, "hole_masses_by_direction_mₑ": {"along b": 7.7, "along a": 35, "normal to the ab plane": "over 50"}, "hole_density_of_states_mass_mₑ": 18, "effective_density_of_valence_states_at_300_K_per_cm3": 2e+21, "valence_top_at": "Γ", "distance_to_the_next_valence_band_eV": 0.0}, "structure": {"cell": {"a": 7.759, "b": 3.774, "c": 10.71, "beta": 93.7}, "sites": [["Ca", "2e", 0.0866, 0.25, 0.3935], ["Ca", "2e", 0.1353, 0.25, 0.8535], ["Ca", "2e", 0.6659, 0.25, 0.3698], ["N", "2e", 0.1272, 0.25, 0.6261], ["Cl", "2e", 0.1164, 0.25, 0.1274], ["Cl", "2e", 0.6201, 0.25, 0.1197], ["Cl", "2e", 0.6252, 0.25, 0.6243]], "relaxed_in": "r²SCAN", "starting_structure": "a calculated one from the Alexandria database"}, "ground_state": {"method": "r²SCAN", "program": "dft", "energy_above_hull_meV_per_atom": 20, "magnetic_order": "none"}, "notes_on_the_results": {"notes": ["Holes, whose edge lies at Γ: 7.66 mₑ along b, 35.3 along a and 68 normal to the ab plane, with a harmonic mean of 17.3. Their density-of-states mass, with all bands and valleys, is 18.5 mₑ. At the edge's own wavevector, the next band lies 0.01 eV lower. Among the states within 0.1 eV of the edge, that vertical distance falls to zero."]}, "run_times": {"this_property": ["r²SCAN single point with band energies, 5 runs (14 atoms, 30 k-points): from 17 s (bands at 52 k-points) to 30 s (bands at 320 k-points) on 16 vCPUs (Intel Xeon), summing to 1.8 min.", "BoltzTraP2, band interpolation and Boltzmann transport (14 atoms, 7 bands, 552 irreducible k-points): 4 s on 4 vCPUs (AMD EPYC).", "Together these used 30 vCPU-minutes."]}}